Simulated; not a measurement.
{"formula": "BaMo6O10", "space_group": "Pnma", "property": "magnetic ground state among collinear orders", "method": {"name": "r²SCAN+U (U = 2.7 eV on Mo)", "program": "our DFT code", "known_error": "On oxides and halides with a U in our tests, it told rightly whether a magnet has a net moment or is an antiferromagnet in 158 of 184, missed measured ordered moments by 0.3 μB on average, and gave an order to 10 of 11 that really have none. Its competing phases and elements may have used any of our builds. Put on one zero, their energies agreed within 0.13 meV per atom in nine of ten, but about one magnetic run in fifty ended in another state."}, "notes": ["The moments are spins alone, and a site's is that within a sphere whose radius is about 0.4 of its atom's shortest bond. That holds only a third to three quarters of a 4d or 5d ion's spin.", "A label such as Mo1 counts that element's sites, in the structure's order.", "In r²SCAN+U, our DFT code puts Mo₂O₃, of which our lists have no measured sample, 0.2 eV per Mo below a mixture of Mo and MoO₂, with the metal at its fitted energy. VASP, whose U acts on other orbitals, puts it 0.1 eV above. So the energy of a reaction in which trivalent Mo changes its valence is unsure by a few tenths of an eV per Mo, which can bear on the energy above the hull.", "The gap in r²SCAN+U may be too narrow, but a U on Mo or W can also open a gap in a crystal that is really a metal."], "caution": "Some of these results are doubtful; see the notes after them.", "structure": {"cell": {"a": 10.376, "b": 8.844, "c": 9.407}, "sites": [["Ba", "4c", 0.1012, 0.25, 0.0126], ["Mo", "4c", 0.2842, 0.25, 0.6339], ["Mo", "4c", 0.4619, 0.25, 0.116], ["Mo", "8d", 0.0491, 0.0913, 0.6385], ["Mo", "8d", 0.2108, 0.0996, 0.3868], ["O", "4c", 0.285, 0.25, 0.2505], ["O", "4c", 0.4649, 0.25, 0.7363], ["O", "8d", 0.0445, 0.0861, 0.2602], ["O", "8d", 0.1383, 0.5925, 0.0068], ["O", "8d", 0.1231, 0.5731, 0.4948], ["O", "8d", 0.2139, 0.0852, 0.7629]], "relaxed_in": "r²SCAN+U (U = 2.7 eV on Mo)", "starting_structure": "a calculated one from the Open Quantum Materials Database"}, "values": {"magnetic_order": "ferrimagnetic", "kind_of_order_is_decided_in_this_method": false, "net_moment_μB_per_formula_unit": 2.0, "magnetisation_T": 0.11, "site_moments_μB": {"Mo1": -0.75, "Mo2": -1.43, "Mo3": 1.28, "Mo4": 0.35, "O6": 0.04}, "list_of_orders": [{"order": "spins opposed in all of the Mo3–Mo3 pairs at 2.76 Å, all of the Mo3–Mo4 pairs at 2.92 Å, all of the Mo2–Mo3 pairs at 3.10 Å and half of the Mo2–Mo4 pairs at 3.81 Å (0.6 to 1.4 μB on only 5/6 of the Mo)", "energy_meV_per_magnetic_atom": -256}, {"order": "spins opposed in all of the Mo3–Mo3 pairs at 2.76 Å, all of the Mo3–Mo4 pairs at 2.92 Å, half of the Mo2–Mo3 pairs at 3.10 Å and half of the Mo2–Mo4 pairs at 3.81 Å (0.6 to 1.4 μB on only 5/6 of the Mo)", "energy_meV_per_magnetic_atom": -248}, {"order": "the ground state's order (spins opposed in all of the Mo1–Mo4 pairs at 2.73 Å, none of the Mo3–Mo3 pairs at 2.76 Å, all of the Mo1–Mo3 pairs at 2.79 Å, none of the Mo3–Mo4 pairs at 2.92 Å, all of the Mo2–Mo3 pairs at 3.10 Å, all of the Mo1–Mo3 pairs at 3.78 Å, all of the Mo2–Mo4 pairs at 3.81 Å and all of the Mo1–Mo4 pairs at 3.92 Å)", "energy_meV_per_magnetic_atom": -207}, {"order": "parallel spins (0.2 to 1.3 μB on only 5/6 of the Mo)", "energy_meV_per_magnetic_atom": 0}]}, "ground_state": {"method": "r²SCAN+U", "program": "our DFT code", "energy_above_hull_meV_per_atom": 171}, "notes_on_the_results": {"notes": ["By their coarse meshes of k-points, the list's energies can be several meV off.", "The lowest calculated mixture of competing phases rests on the fitted energy of Mo, with which that metal's compounds are usually off by 0.1 eV for each of its atoms, and seldom by over 0.3. Alloys and other metal-rich compounds of Mo are left out in r²SCAN+U, and one of them might lower the mixture.", "The magnetic order is undecided, since the lowest states are too close to rank with confidence. One of them has opposed spins and no net moment, and the values are for another. Spins are opposed in all of the Mo1–Mo3 pairs at 2.81 Å and in all of the Mo2–Mo3 pairs at 2.92 Å. The pairs that O bridges at over 140° are Mo–O–Mo at 4.17 Å (177°), all opposed.", "No state is clearly lower than this one, of those found from 94 collinear starts. The list's distances and energies, per magnetic atom, are from rougher runs with fewer k-points, on one structure close to the final one. With the two compared states relaxed and with the full k-points, this state lies 223 meV per magnetic atom below the state that parallel spins led to. Some spins of a parallel start turned over by themselves, so there is no relaxed parallel state to compare with. The list leaves out further states, from −195 up. The atoms that count as magnetic here are 2/3 of the Mo.", "By our own fit to the orders' energies, the couplings compete. So a non-collinear order, which this search leaves out, may be lower.", "The electrons with a U may settle in several states, and this is the lowest that a search found in this cell.", "A U works against bonds between atoms of Mo or W, and favours moments in their place: in our tests with r²SCAN, it removed the pairs of MoO₂'s measured structure, and took the real La₂Mo₂O₇ from 9 to 67 meV per atom above the hull. This crystal has such bonds, so its energy above the hull is probably too high. Here such atoms have moments and lie near enough to bond, so those moments, the structure and any gap may be false."]}}